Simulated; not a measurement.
{"film": "amorphous Ta₃N₅", "guest": "Sr", "charge": "+2", "method": "Plane-wave PAW DFT in our DFT code, at Γ, in fixed periodic cells with one added atom of the guest. Many starts were proposed by a learned potential, and r²SCAN found every structure here, with a cutoff of 330 eV, coarse grids and a held total spin. Energies are single points at those structures, with a free spin and the program's search for lower electronic states, in r²SCAN, r²SCAN+rVV10 and PBEsol at 570 eV, and in HSE06 and DD-PBE0 at 510 eV. (The cutoffs are smooth, and the program's warnings quote their upper ends, 10% higher.) Another method may prefer another site, spin or path than r²SCAN's. DD-PBE0 is PBE0 with 1/ε∞ of exact exchange, here 0.11. A full shell with a wide gap was tested for a magnetic state only in r²SCAN. There is no spin–orbit coupling, and no thermal or zero-point term. A cell's highest filled and lowest empty Kohn–Sham levels are given where they lie at the guest, shifted for its images, which can put them outside the gap.", "cells": "The film is modelled by 5 periodic cells, with no surface, which were chosen from 8 for a low energy and a wide gap. They were quenched from the melt, with springs to keep hot anions from pairing: 3 by the learned potential NEP89, under 1 GPa, at a median of about 40 K/ps and 2 by the learned potential PET-MAD-S 1.6 at a median of about 300 K/ps. The learned potential PET-MAD-S 1.6 then annealed each briefly and kept whichever of 230 or more local disturbances lowered it, and r²SCAN+rVV10 relaxed it to zero stress. This record uses 2 of them.", "check_against_measurements": "This film and charge haven't been checked. In the method's main check, which it missed, singly charged ions' barriers in SiO₂ and As₂Se₃ were about a quarter too low. Six looser comparisons were from 56% too low to 31% too high, and four disputed or doubtful measurements were missed by factors of 2 to 9.", "known_errors": "Cells' barriers scatter by a median 21% of their mean. A missed chain leaves a barrier too high, and a missed site too low. Searched twice as hard from another seed, 11 barriers under 2.8 eV moved by a mean of 7% (37% at worst). Higher ones are usually too high: 11 moved by a mean of 12% (39% at worst), mostly downwards. The RPA, at r²SCAN's structures, differed from 113 full shells' barriers by a mean of 4%, and VASP's r²SCAN from 14 barriers by 1%. In cells four times as large, 9 barriers at charge +1 moved by a mean of 1.4%, and 3 other saddles weren't found again. Real films have rarer and deeper traps, and other defects, than a few small cells do.", "film_alone": {"atoms_in_a_cell": {"N": 70, "Ta": 42}, "density_g_per_cm3": 10.28, "r²SCAN_permittivity_at_Γ_as_a_median_of_three_cells": {"static": 42.15, "optical": 8.98}, "gap_at_Γ_eV": {"r²SCAN": 1.71, "r²SCAN+rVV10": 1.7, "PBEsol": 1.41, "HSE06": 2.33, "DD-PBE0": 2.14}}, "definitions": "A cell's barrier is the highest top on the lowest chain of hops found that takes the guest from its lowest site to a site at least 10 Å away, and counts from the lowest site. The search, in r²SCAN, pulled the guest from the low sites in many directions, ran elastic bands between some of them, converged the saddles that mattered, and relaxed to both sides of each. The other methods were run only at the first site and r²SCAN's one or two highest tops, so they can miss their own highest. It's that atom's own barrier, with no field and no other defect. The charge is the whole cell's, and the barrier has no correction for its images. The film's strain energy is that of its atoms as they stand, with the guest taken away, over the untouched film. Its lasting change compares the last site with the first, each emptied and relaxed. Two of the film's atoms count as bonded up to 0.33 Å over their covalent radii's sum, unless both are Si, Ge, B or P and they share two or more N, O or C neighbours. A bond is listed as broken or made only if their distance also changes by over 0.5 Å, and a metal's contacts with metals, Si or Ge aren't listed.", "this_charge's_mean_energy_over_the_stablest_at_mid-gap_eV": {"r²SCAN": 0.0, "HSE06": 0.0}, "mean_barrier_eV": {"r²SCAN": 6.57, "r²SCAN+rVV10": 6.57, "PBEsol": 5.96, "HSE06": 6.62, "DD-PBE0": 6.39}, "methods_spread_percent_of_r²SCAN's": 10, "methods_agree_on_the_cells'_order": true, "rates": {"about": "log₁₀ of the rate a second of such a move, from each method's mean barrier, with an assumed prefactor of 10¹³ a second, no field, and the film and the charge unchanged. An error of 0.2 eV is 1.5 powers of ten at 400 °C.", "100 °C": {"r²SCAN": -75.7, "r²SCAN+rVV10": -75.7, "PBEsol": -67.5, "HSE06": -76.4, "DD-PBE0": -73.3, "r²SCAN's_slowest_and_fastest_cells": [-80.0, -71.6]}, "400 °C": {"r²SCAN": -36.2, "r²SCAN+rVV10": -36.2, "PBEsol": -31.6, "HSE06": -36.6, "DD-PBE0": -34.8, "r²SCAN's_slowest_and_fastest_cells": [-38.6, -33.9]}}, "by_cell": {"cell 1": {"search": "5 paths that a learned potential proposed, 186 pulls and 12 bands met 73 sites and 23 converged saddles, in 11,608 force calls, of which the last 5,342 gained little or nothing.", "barrier_eV": {"r²SCAN": 6.89, "r²SCAN+rVV10": 6.89, "PBEsol": 6.21, "HSE06": 6.85, "DD-PBE0": 6.68}, "r²SCAN": {"lowest_site": {"film's_bonds_changed": "none", "neighbours_Å": "N 2.44, N 2.45, N 2.59, N 2.59, N 2.77, N 3.00, N 3.24", "guest's_Bader_charge_e": 1.56, "cell's_moment_μB": 0, "film's_strain_energy_eV": 0.84, "atoms_within_3.6_Å_of_the_guest_xyz": "N 1.90 0.13 -1.52; N -0.57 -1.91 1.42; N -1.81 1.24 -1.38; N 1.23 2.24 0.42; N -2.33 0.37 1.44; N -2.40 -1.45 -1.06; Ta -3.12 0.21 -0.35; N 2.16 0.14 2.40; Ta -1.51 -1.05 2.93; Ta 2.51 2.10 -1.14; Ta 0.23 -3.51 0.70"}, "highest_top": {"distance_from_the_lowest_site_Å": 7.7, "film's_bonds_changed_since_then": {"broken": {"Ta–N": 4}, "made": {"Ta–N": 5}}, "neighbours_Å": "N 2.32, N 2.48, N 2.64, N 2.66, N 2.67, N 2.79, N 2.79, Ta 3.18", "guest's_Bader_charge_e": 1.44, "cell's_moment_μB": 0, "film's_strain_energy_eV": 5.3, "atoms_within_3.6_Å_of_the_guest_xyz": "N 1.56 1.70 -0.22; N -2.11 1.04 -0.78; N 0.71 0.72 2.44; N -1.84 -0.60 1.82; N -1.65 -2.09 -0.23; N 0.33 -0.84 -2.64; N 2.51 -0.58 -1.08; Ta -2.91 -0.48 -0.13; Ta -1.27 1.18 2.58; Ta 2.52 0.83 1.63; Ta 1.77 0.45 -2.53; Ta 1.42 -2.40 -1.53; N -1.31 2.67 1.36; Ta -1.03 -2.63 1.67; N 0.52 -3.41 0.52"}, "hops": [{"top_eV": 6.09, "neighbours_at_the_top_Å": "N 2.48, N 2.48, N 2.56, N 2.65, N 2.87, N 2.87, Ta 2.91, N 2.94, N 3.01, N 3.08, N 3.09, Ta 3.10, N 3.17", "next_site_eV": 5.45, "neighbours_there_Å": "N 2.47, N 2.48, N 2.53, N 2.72, N 2.81, N 2.91, N 2.97, N 2.97, N 3.06, N 3.10, Ta 3.13", "guest_moves_Å": 7.0, "film's_largest_move_Å": 1.6, "lesser_sites_passed": 5}, {"top_eV": 6.89, "neighbours_at_the_top_Å": "N 2.32, N 2.48, N 2.64, N 2.66, N 2.67, N 2.79, N 2.79, Ta 3.18", "next_site_eV": 4.33, "neighbours_there_Å": "N 2.30, N 2.40, N 2.52, N 2.56, N 2.61, N 3.04, N 3.12, N 3.19", "guest_moves_Å": 2.3, "film's_largest_move_Å": 1.8, "lesser_sites_passed": 1}, {"top_eV": 5.65, "neighbours_at_the_top_Å": "N 2.37, N 2.49, N 2.57, N 2.73, N 2.74, N 3.02, N 3.04, N 3.17, N 3.22", "next_site_eV": 5.16, "neighbours_there_Å": "N 2.35, N 2.49, N 2.62, N 2.69, N 2.74, N 2.77, N 2.83, N 3.23", "guest_moves_Å": 0.4, "film's_largest_move_Å": 1.2, "lesser_sites_passed": 1}, {"top_eV": 5.68, "top_is": "the highest point of a pull or a band, as no saddle converged", "neighbours_at_the_top_Å": "N 2.35, N 2.45, N 2.60, N 2.63, N 2.66, N 2.91, N 3.21", "next_site_eV": 3.09, "neighbours_there_Å": "N 2.46, N 2.48, N 2.49, N 2.66, N 2.71, N 2.84, N 2.96", "guest_moves_Å": 1.3, "film's_largest_move_Å": 1.3}, {"top_eV": 4.42, "neighbours_at_the_top_Å": "N 2.41, N 2.45, N 2.51, N 2.66, N 2.66, N 2.84, N 2.89", "next_site_eV": 3.91, "neighbours_there_Å": "N 2.43, N 2.43, N 2.43, N 2.65, N 2.65, N 2.85, N 2.98", "guest_moves_Å": 0.3, "film's_largest_move_Å": 1.5}, {"top_eV": 4.44, "top_is": "the highest point of a pull or a band, as no saddle converged", "neighbours_at_the_top_Å": "N 2.37, N 2.40, N 2.46, N 2.67, N 2.69, N 2.77", "next_site_eV": 4.23, "neighbours_there_Å": "N 2.39, N 2.43, N 2.43, N 2.65, N 2.70, N 2.75", "guest_moves_Å": 1.4, "film's_largest_move_Å": 0.7}], "film's_bonds_changed_at_the_end": {"broken": {"Ta–N": 11}, "made": {"Ta–N": 9}}, "lasting_change_in_the_film_eV": 2.73}}, "cell 2": {"search": "3 paths that a learned potential proposed, 222 pulls and 15 bands met 98 sites and 19 converged saddles, in 13,347 force calls, of which the last 4,647 gained little or nothing.", "barrier_eV": {"r²SCAN": 6.26, "r²SCAN+rVV10": 6.26, "PBEsol": 5.71, "HSE06": 6.38, "DD-PBE0": 6.11}, "r²SCAN": {"lowest_site": {"film's_bonds_changed": {"broken": {"Ta–N": 2}, "made": {"Ta–N": 4}}, "neighbours_Å": "N 2.51, N 2.52, N 2.53, N 2.71, N 2.81, N 2.93, N 2.98, N 2.98", "guest's_Bader_charge_e": 1.57, "cell's_moment_μB": 0, "film's_strain_energy_eV": 1.05, "atoms_within_3.6_Å_of_the_guest_xyz": "N 1.87 -1.40 0.93; N -0.41 2.47 -0.29; N 0.73 1.03 2.19; N -1.28 -2.36 -0.36; N -2.80 0.19 -0.07; N 2.60 1.36 0.11; N 0.49 0.89 -2.80; N 1.00 -1.98 -1.99; N -2.03 -0.70 2.46; Ta -0.92 2.34 -2.10; Ta 2.65 0.47 1.96; Ta 0.63 -3.23 -0.51; Ta -2.77 -1.68 0.95; Ta -0.14 2.87 2.02; Ta 0.27 -0.92 -3.43; N 0.45 -1.25 3.32; N -1.75 -0.94 -3.00"}, "highest_top": {"distance_from_the_lowest_site_Å": 4.8, "film's_bonds_changed_since_then": {"broken": {"Ta–N": 4}, "made": {"Ta–N": 8}}, "neighbours_Å": "N 2.29, N 2.29, N 2.38, N 2.48, N 2.50, N 2.77, Ta 2.81, Ta 2.97, N 3.19", "guest's_Bader_charge_e": 1.41, "cell's_moment_μB": 0, "film's_strain_energy_eV": 4.02, "atoms_within_3.6_Å_of_the_guest_xyz": "N 0.21 -1.02 -2.04; N -0.84 -1.82 1.12; N -1.27 1.37 1.47; N 1.78 1.63 -0.61; N 1.08 0.20 2.25; N -0.72 1.79 -1.98; Ta 0.39 2.73 0.53; Ta -0.59 -2.64 -1.01; Ta 1.04 1.13 -2.54; Ta -1.12 -0.31 2.78; N 1.81 -2.48 0.88; N 2.95 -0.98 -1.52; N -2.48 -2.34 -0.99; Ta 2.55 -1.02 2.28"}, "hops": [{"top_eV": 6.2, "neighbours_at_the_top_Å": "N 2.29, N 2.54, N 2.56, N 2.60, N 2.63, N 2.85, Ta 2.88, N 2.98, N 3.11", "next_site_eV": 4.67, "neighbours_there_Å": "N 2.38, N 2.40, N 2.41, N 2.47, N 2.53, N 2.68, N 2.70, N 2.90, N 3.00", "guest_moves_Å": 4.4, "film's_largest_move_Å": 0.9, "lesser_sites_passed": 5}, {"top_eV": 6.26, "neighbours_at_the_top_Å": "N 2.29, N 2.29, N 2.38, N 2.48, N 2.50, N 2.77, Ta 2.81, Ta 2.97, N 3.19", "next_site_eV": 2.2, "neighbours_there_Å": "N 2.40, N 2.40, N 2.48, N 2.51, N 2.69, N 2.74, N 3.18, Ta 3.42", "guest_moves_Å": 3.1, "film's_largest_move_Å": 1.0}, {"top_eV": 4.59, "neighbours_at_the_top_Å": "N 2.26, N 2.46, N 2.55, N 2.67, N 2.69, N 2.69, N 2.69, Ta 2.88", "next_site_eV": 4.32, "neighbours_there_Å": "N 2.26, N 2.36, N 2.52, N 2.55, N 2.59, N 2.77, N 2.93, N 3.21", "guest_moves_Å": 4.2, "film's_largest_move_Å": 0.8, "lesser_sites_passed": 1}, {"top_eV": 6.23, "top_is": "the highest point of a pull or a band, as no saddle converged", "neighbours_at_the_top_Å": "N 2.23, N 2.43, N 2.46, N 2.48, N 2.59, N 2.60, N 3.00, N 3.10", "next_site_eV": 5.58, "neighbours_there_Å": "N 2.36, N 2.48, N 2.48, N 2.57, N 2.59, N 2.71, N 2.73, Ta 2.79, N 2.82, Ta 2.87, N 2.90", "guest_moves_Å": 2.4, "film's_largest_move_Å": 1.2, "lesser_sites_passed": 1}], "film's_bonds_changed_at_the_end": {"broken": {"Ta–N": 10}, "made": {"Ta–N": 9}}, "lasting_change_in_the_film_eV": 0.77}}}, "doubts": ["Some of these results are doubtful; see the notes after them."], "notes_on_the_results": {"doubts": ["In cell 1 the guest leaves the film damaged, so a lower way probably exists, which may be a collective one."]}, "run_times": ["further relaxations at one charge, in r²SCAN at the searches' cutoff, in our DFT code, 2 runs (113 atoms): 69 s each on one H100.", "a stretch of the search for hops, in r²SCAN at the searches' cutoff, in our DFT code, 4 runs (113 atoms): 322 to 968 s each on one H100.", "searches for saddles and their ends with a learned potential, and not DFT, 4 runs (113 atoms): 717 to 888 s each on one shared H100.", "saddles from proposed paths, in r²SCAN at the searches' cutoff, in our DFT code, 2 runs (113 atoms): 116 to 159 s each on one H100.", "bands that could complete a lower chain, in r²SCAN at the searches' cutoff, in our DFT code (113 atoms): 55 s on one H100.", "single points in r²SCAN, with the search for lower states, in our DFT code, 8 runs (112 to 113 atoms): 363 to 1,287 s each on 8 vCPUs (AMD EPYC 9755).", "single points in r²SCAN, then r²SCAN+rVV10, then PBEsol, with the search for lower states, in our DFT code, 5 runs (113 atoms): 243 to 386 s each on 8 vCPUs (AMD EPYC 9755).", "single points in HSE06, then DD-PBE0, with the search for lower states, in our DFT code, 5 runs (113 atoms): 20 to 54 s each on one H100.", "relaxations of the film with the guest taken out, in r²SCAN at the searches' cutoff, in our DFT code, 2 runs (112 atoms): 400 to 744 s each on 4 vCPUs (AMD EPYC 9755)."]}